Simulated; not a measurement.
{"material": "amorphous SiO₂/largely crystalline HfO₂ with an oxide layer of 75% Ti and 25% W", "family": "dipole layers between amorphous silica and largely crystalline hafnia", "design": {"dopant": "W", "codopant": "Ti", "share": 75}, "added_cations_1e14_per_cm2": {"Ti": 5.44, "W": 1.81}, "method": "Learned potentials made this structure. NEP89 quenched the two films, and PET-MAD relaxed them, and then, with every mass set to 25 u, melted the middle of the stack at 5000 K, held it at 3200 K for 4.5 ps, cooled it to 1400 K in 9 ps and then to 100 K, and relaxed it. r²SCAN at 500 eV (PAW, Γ point, dipole correction) then relaxed it for up to 12 steps, towards 0.12 eV/Å. Atoms tagged 0 stayed where the potentials put them, and those tagged 2 moved as one body. The undoped stacks' and crystalline oxides' values were calculated beforehand in the DFT code, with the same PAW files. A threshold shift is the vacuum step of a blank, which is the same stack with a layer of HfO₂, less this stack's.", "check_against_measurements": "This method missed its check: for six elements, differences between mean shifts were 0.32 V off, where 0.25 was allowed and predicting no change gives 0.44. That supports a large change's direction, and not its size. The other quantities are unchecked. Measured with Ti alone, in other stacks: about +0.25 V for 1 nm of its oxide (Maeng et al., Applied Physics Letters 96, 082905, 2010). No measured shift was compared for W.", "limits": "There is no silicon channel, gate metal or fixed charge, and the layer was put at the interface by hand. The potentials have no explicit long-range electrostatics. PET-MAD's energies favour large dipoles more than r²SCAN's do, so it probably exaggerates differences between layers. The slab's free faces can set its gap. The melt's height is fixed by an assumed volume for each oxide, which the added thickness mostly repeats.", "note": "This is one small glass. Its step scatters from glass to glass by 0.6 to 1.2 V, depending on the layer, so only the mean of many is a prediction. A state's shares are as the DFT code divides it among the atoms, and another division would give other shares.", "zero_of_the_shifts": "The blank only adds HfO₂ to HfO₂, which should shift nothing, yet its vacuum step lies 0.26 ± 0.05 V from that of the stack with no layer, for an unknown cause. So the zero of these shifts is unsure by about that much, and those from the blank were mostly more negative than the measured ones. This layer's mean shift is negative from the blank and positive from the stack with no layer, so the calculation doesn't show which way it moves a threshold.", "threshold_shift_of_all_cells_V": {"mean": -0.244, "standard_error": 0.078, "cells": 125, "mean_from_the_stack_with_no_layer": 0.011}, "r2SCAN": {"vacuum_step_hafnia_less_silica_eV": -1.416, "slab_gap_eV": 3.114, "highest_filled_state_shares": {"O": 0.94, "Si": 0.0, "Hf": 0.03, "Ti": 0.03, "W": 0.0}, "lowest_empty_state_shares": {"O": 0.21, "Si": 0.0, "Hf": 0.03, "Ti": 0.72, "W": 0.04}, "threshold_shift_V": 0.065, "largest_force_left_eV_per_angstrom": 0.384, "dopants": {"Ti": {"effective_coordination_number": 4.7, "oxygen_bond_angstrom": 1.884, "share_of_its_oxygens_on_Si": 0.0, "share_of_its_oxygens_on_Hf": 0.79}, "W": {"effective_coordination_number": 4.07, "oxygen_bond_angstrom": 1.812, "share_of_its_oxygens_on_Si": 0.0, "share_of_its_oxygens_on_Hf": 0.56}}, "Si_O_Si_bridges": 48, "oxygens_on_one_Si": 0, "O_O_bonds": 0}, "structure_from_the_learned_potentials": {"cell_angstrom": [10.5, 10.5, 29.0], "elements": "O O O O Si O O Si O Si O Si O O O O O Si Si O O Si Si Si O Si O O O Si O O O Si Si O O O Si O Si O O Si O Si O O Si O O O O O Si O O O O O O Si O Si Si O O O Si O O Si O O Hf O O O O O Hf O Hf Hf O O O Hf Hf O Hf Hf O O Hf Hf O O O O O O O O O Hf O O Hf Hf O O O O O O O Hf O O O Hf Hf Hf O Hf Hf O O O Hf O O O Hf O O O Hf O Hf O Hf O Ti Ti W O O O O O O O Ti O Ti O O O Ti O Ti O O O O W O O", "tags": "11101010110011101010101001111111010100000111000000000001100111001111000111221212221211212222211111112212122121221211212111211122221221122111212211111111111111111111111111", "positions_angstrom": [[2.379, 5.81, 11.312], [7.701, 8.389, 9.424], [3.195, 1.901, 9.597], [5.884, 2.443, 5.358], [0.73, 1.732, 11.3], [0.564, 1.267, 5.272], [10.379, 4.981, 14.708], [8.22, 1.629, 8.158], [8.661, 6.021, 9.312], [3.635, 5.343, 10.373], [4.979, 0.571, 7.123], [3.121, 4.092, 7.54], [6.515, 9.672, 11.499], [0.462, 9.379, 9.577], [0.9, 8.021, 11.785], [8.508, 2.124, 5.118], [9.08, 9.325, 11.468], [9.2, 8.319, 5.735], [1.411, 8.281, 8.848], [8.0, 7.351, 5.129], [5.765, 0.941, 9.698], [5.835, 0.018, 8.376], [7.698, 8.595, 11.04], [1.862, 1.843, 8.635], [3.276, 1.653, 5.489], [4.307, 7.815, 8.928], [8.477, 2.142, 9.644], [3.146, 4.943, 8.896], [10.156, 5.722, 11.455], [0.97, 6.566, 11.034], [7.998, 4.283, 11.228], [0.913, 6.843, 9.427], [7.012, 6.582, 7.406], [8.605, 5.765, 10.927], [3.934, 6.487, 6.027], [2.925, 8.523, 9.381], [9.583, 1.3, 7.354], [5.411, 6.386, 5.333], [4.66, 1.943, 6.307], [0.157, 7.94, 5.086], [6.974, 6.236, 5.804], [0.748, 0.208, 11.842], [0.661, 1.753, 9.683], [8.391, 2.701, 11.159], [1.915, 0.639, 7.543], [9.534, 1.0, 5.751], [1.792, 3.168, 7.672], [2.84, 7.321, 5.168], [8.152, 7.243, 8.366], [7.395, 0.229, 7.97], [2.162, 9.77, 5.282], [4.149, 7.168, 7.469], [7.429, 4.682, 5.486], [3.195, 5.057, 6.252], [1.643, 8.293, 5.665], [7.247, 1.748, 11.828], [4.624, 6.638, 10.06], [9.048, 9.944, 5.484], [7.467, 2.858, 7.4], [7.757, 7.03, 11.582], [4.189, 3.954, 11.054], [6.061, 0.766, 11.28], [4.41, 3.12, 7.397], [1.981, 0.748, 5.898], [3.58, 2.418, 11.106], [9.909, 2.538, 11.77], [5.36, 9.023, 8.744], [3.828, 2.545, 16.552], [7.337, 3.072, 5.792], [9.196, 7.953, 7.338], [1.437, 8.235, 7.262], [0.167, 9.351, 11.19], [2.18, 3.398, 18.222], [9.231, 2.434, 14.263], [2.175, 0.538, 23.486], [0.422, 6.937, 23.911], [7.842, 5.984, 17.152], [2.178, 9.785, 21.902], [0.412, 0.691, 19.773], [5.676, 9.792, 21.899], [9.174, 0.539, 23.484], [5.675, 7.265, 22.1], [9.191, 10.006, 19.597], [5.675, 0.542, 23.483], [7.34, 8.583, 20.225], [7.271, 3.41, 20.299], [5.675, 2.015, 22.093], [0.292, 2.313, 18.498], [7.426, 8.379, 22.382], [7.426, 4.497, 23.856], [5.675, 5.792, 23.488], [0.427, 3.124, 22.384], [3.926, 4.496, 23.859], [4.355, 10.467, 15.758], [10.488, 8.801, 15.875], [0.514, 3.092, 14.645], [2.296, 0.768, 17.914], [0.681, 5.937, 19.668], [3.904, 3.353, 20.237], [9.18, 3.632, 18.555], [0.425, 4.494, 23.856], [9.176, 7.26, 22.09], [4.922, 5.008, 15.869], [7.428, 6.939, 23.909], [5.709, 1.03, 18.254], [7.426, 3.129, 22.382], [2.175, 7.258, 22.096], [0.398, 8.706, 20.258], [3.924, 8.377, 22.386], [7.35, 2.299, 18.654], [7.426, 9.747, 23.857], [0.424, 9.744, 23.853], [4.733, 9.03, 18.016], [2.175, 2.008, 22.095], [0.078, 2.496, 16.474], [3.989, 8.566, 20.278], [3.923, 6.937, 23.914], [5.612, 4.928, 19.871], [9.176, 2.011, 22.095], [7.049, 0.226, 15.731], [5.894, 8.155, 15.478], [2.266, 4.724, 19.799], [3.925, 3.128, 22.384], [5.749, 9.972, 19.71], [1.943, 1.609, 14.694], [2.128, 9.938, 19.699], [2.175, 5.788, 23.488], [5.675, 4.543, 21.901], [3.925, 1.688, 23.91], [3.927, 9.746, 23.86], [3.962, 2.049, 18.612], [7.424, 1.689, 23.908], [9.173, 9.788, 21.9], [5.544, 3.681, 18.291], [8.71, 1.448, 15.84], [9.176, 4.537, 21.898], [0.425, 1.686, 23.914], [0.542, 3.444, 20.257], [9.244, 5.068, 19.903], [2.187, 8.245, 18.469], [9.175, 5.79, 23.482], [9.014, 1.113, 18.042], [0.426, 8.374, 22.382], [2.178, 4.536, 21.903], [9.232, 6.049, 15.505], [3.912, 7.418, 18.783], [5.834, 9.572, 16.408], [7.409, 2.948, 16.63], [3.034, 5.703, 17.836], [2.094, 2.466, 11.851], [10.082, 9.144, 17.882], [5.599, 6.585, 18.466], [1.833, 9.422, 15.642], [7.362, 5.889, 20.057], [6.799, 4.689, 16.286], [9.35, 7.612, 14.715], [7.38, 7.295, 18.622], [7.158, 9.032, 17.861], [0.132, 6.82, 16.843], [2.254, 4.407, 15.304], [0.402, 7.479, 18.529], [7.484, 0.639, 19.975], [2.597, 0.514, 15.924], [3.841, 6.002, 20.168], [3.872, 0.56, 19.986], [9.154, 7.015, 19.079], [7.662, 5.063, 14.855], [3.42, 4.335, 16.576], [9.711, 10.405, 15.258], [4.631, 1.393, 11.85]]}, "structure_after_r2SCAN": {"cell_angstrom": [10.5, 10.5, 29.0], "elements": "O O O O Si O O Si O Si O Si O O O O O Si Si O O Si Si Si O Si O O O Si O O O Si Si O O O Si O Si O O Si O Si O O Si O O O O O Si O O O O O O Si O Si Si O O O Si O O Si O O Hf O O O O O Hf O Hf Hf O O O Hf Hf O Hf Hf O O Hf Hf O O O O O O O O O Hf O O Hf Hf O O O O O O O Hf O O O Hf Hf Hf O Hf Hf O O O Hf O O O Hf O O O Hf O Hf O Hf O Ti Ti W O O O O O O O Ti O Ti O O O Ti O Ti O O O O W O O", "tags": "11101010110011101010101001111111010100000111000000000001100111001111000111221212221211212222211111112212122121221211212111211122221221122111212211111111111111111111111111", "positions_angstrom": [[2.372, 5.824, 11.3], [7.681, 8.375, 9.423], [3.208, 1.886, 9.567], [5.884, 2.443, 5.358], [0.741, 1.78, 11.346], [0.564, 1.267, 5.272], [9.256, 5.566, 14.362], [8.22, 1.629, 8.158], [8.719, 6.036, 9.286], [3.63, 5.344, 10.364], [4.979, 0.571, 7.123], [3.121, 4.092, 7.54], [6.478, 9.64, 11.475], [0.469, 9.409, 9.55], [0.841, 8.035, 11.76], [8.508, 2.124, 5.118], [9.063, 9.372, 11.41], [9.2, 8.319, 5.735], [1.411, 8.291, 8.843], [8.0, 7.351, 5.129], [5.751, 0.941, 9.687], [5.835, 0.018, 8.376], [7.692, 8.595, 11.04], [1.862, 1.843, 8.635], [3.276, 1.653, 5.489], [4.304, 7.814, 8.928], [8.482, 2.117, 9.661], [3.122, 4.946, 8.894], [10.174, 5.674, 11.443], [0.965, 6.578, 11.023], [7.983, 4.295, 11.126], [0.895, 6.863, 9.424], [7.012, 6.582, 7.406], [8.622, 5.766, 10.887], [3.934, 6.487, 6.027], [2.922, 8.519, 9.389], [9.583, 1.3, 7.354], [5.411, 6.386, 5.333], [4.66, 1.943, 6.307], [0.157, 7.94, 5.086], [6.974, 6.236, 5.804], [0.713, 0.24, 11.828], [0.673, 1.822, 9.718], [8.326, 2.701, 11.17], [1.915, 0.639, 7.543], [9.534, 1.0, 5.751], [1.792, 3.168, 7.672], [2.84, 7.321, 5.168], [8.152, 7.243, 8.366], [7.395, 0.229, 7.97], [2.162, 9.77, 5.282], [4.149, 7.168, 7.469], [7.429, 4.682, 5.486], [3.195, 5.057, 6.252], [1.643, 8.293, 5.665], [7.214, 1.695, 11.79], [4.624, 6.633, 10.049], [9.048, 9.944, 5.484], [7.467, 2.858, 7.4], [7.793, 7.022, 11.555], [4.195, 3.947, 11.021], [6.024, 0.725, 11.261], [4.41, 3.12, 7.397], [1.981, 0.748, 5.898], [3.586, 2.413, 11.07], [9.878, 2.602, 11.833], [5.352, 9.026, 8.74], [2.663, 3.109, 16.165], [7.337, 3.072, 5.792], [9.196, 7.953, 7.338], [1.437, 8.235, 7.262], [0.15, 9.386, 11.15], [1.003, 3.982, 17.803], [8.163, 3.095, 13.764], [0.959, 1.138, 23.069], [-0.794, 7.536, 23.494], [6.688, 6.586, 16.668], [0.962, 10.384, 21.485], [-0.796, 1.312, 19.348], [4.46, 10.392, 21.482], [7.958, 1.139, 23.067], [4.459, 7.865, 21.682], [8.011, 10.617, 19.134], [4.459, 1.141, 23.066], [6.091, 9.146, 19.781], [5.992, 3.947, 19.863], [4.459, 2.615, 21.676], [-0.912, 2.936, 18.067], [6.21, 8.978, 21.965], [6.21, 5.096, 23.438], [4.459, 6.391, 23.07], [-0.789, 3.724, 21.967], [2.71, 5.095, 23.442], [3.234, 11.006, 15.433], [9.301, 9.44, 15.43], [-0.534, 3.685, 14.187], [1.124, 1.316, 17.533], [-0.464, 6.554, 19.211], [2.702, 3.956, 19.834], [7.977, 4.253, 18.153], [-0.791, 5.094, 23.439], [7.96, 7.86, 21.673], [3.807, 5.564, 15.394], [6.212, 7.538, 23.492], [4.51, 1.608, 17.862], [6.21, 3.728, 21.965], [0.959, 7.857, 21.679], [-0.812, 9.313, 19.819], [2.708, 8.976, 21.969], [6.149, 2.878, 18.205], [6.21, 10.346, 23.44], [-0.792, 10.344, 23.436], [3.68, 9.589, 17.638], [0.959, 2.607, 21.678], [-1.079, 3.11, 16.032], [2.805, 9.172, 19.865], [2.707, 7.537, 23.497], [4.445, 5.498, 19.444], [7.96, 2.61, 21.678], [5.915, 0.906, 15.345], [4.855, 8.818, 15.016], [1.098, 5.317, 19.381], [2.709, 3.727, 21.967], [4.532, 10.581, 19.338], [0.843, 2.16, 14.365], [0.919, 10.525, 19.294], [0.959, 6.387, 23.071], [4.459, 5.143, 21.484], [2.709, 2.287, 23.493], [2.711, 10.345, 23.442], [2.764, 2.627, 18.23], [6.208, 2.288, 23.491], [7.957, 10.388, 21.482], [4.287, 4.263, 17.866], [7.602, 2.129, 15.365], [7.96, 5.137, 21.481], [-0.791, 2.285, 23.497], [-0.661, 4.08, 19.831], [8.128, 5.684, 19.487], [1.038, 8.826, 18.078], [7.959, 6.39, 23.065], [7.838, 1.737, 17.59], [-0.79, 8.973, 21.964], [0.962, 5.136, 21.486], [8.08, 6.66, 15.054], [2.756, 7.995, 18.386], [4.781, 10.186, 16.02], [6.254, 3.58, 16.195], [1.923, 6.27, 17.402], [2.13, 2.472, 11.821], [8.977, 9.792, 17.433], [4.44, 7.128, 18.066], [0.673, 9.979, 15.263], [6.221, 6.437, 19.617], [5.678, 5.307, 15.78], [8.188, 8.229, 14.263], [6.206, 7.867, 18.204], [6.147, 9.59, 17.368], [-1.06, 7.455, 16.411], [1.172, 4.974, 14.861], [-0.769, 8.092, 18.08], [6.314, 1.215, 19.529], [1.473, 1.043, 15.585], [2.658, 6.616, 19.763], [2.657, 1.16, 19.608], [7.987, 7.616, 18.63], [6.536, 5.677, 14.342], [2.328, 4.896, 16.157], [8.557, 11.047, 14.778], [4.61, 1.367, 11.823]]}, "run_times": ["melt and quench of 2 cells with the learned potential PET-MAD, 64 runs (170 atoms): 3,708 to 6,446 s each on 4 vCPUs (AMD EPYC).", "r²SCAN relaxation, 128 runs (170 atoms): 111 to 1,023 s each on 16 vCPUs (AMD EPYC, Intel Xeon).", "HSE06 single point, 4 runs (170 atoms): 633 to 946 s each on 16 vCPUs (AMD EPYC, Intel Xeon)."]}